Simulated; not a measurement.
{"formula": "Ag2Cu3Cl8", "space_group": "P-1", "property": "refractive index and optical absorption", "method": {"name": "r²SCAN by independent particles, moved to HSE06's gap, without excitons, local fields, phonons or spin–orbit coupling", "program": "dft", "known_error": "We have no test on magnets, and in our tests on 54 other crystals with direct gaps over 1.2 eV, it missed the refractive index measured below the gap by 3% on average."}, "notes": ["The onsets share the error of HSE06's gap. In our tests on 44 magnetic insulators of 3d metals, HSE06 missed the measured gap, mostly an edge of absorption, by 0.7 eV on average, and was usually too wide.", "The remaining notes are on the crystal's structure and ground state.", "r²SCAN binds monovalent Cu in halides too weakly against divalent Cu and the metal, by 0.3 to 0.5 eV for each Cu atom in our tests against measurement. So it makes the real CuCl, CuBr and CuI unstable, and halides with less Cu too stable.", "r²SCAN can choose the wrong magnetic order, or give one to a crystal that really has none."], "caution": "Some of these results are doubtful; see the notes after them.", "values": {"refractive_index_at_long_wavelengths": 2.09, "electronic_permittivity": 4.35, "refractive_index_at_589_nm": 2.29, "refractive_index_at_589_nm_by_polarisation": {"at 44° from c": 1.87, "at 40° from a": 2.18, "at 17° from b": 2.74}, "birefringence_at_long_wavelengths": 0.44, "birefringence_at_589_nm": 0.872, "abbe_number": null, "onset_of_direct_absorption_at_1_per_μm_eV": 1.94, "onset_above_band_gap_eV": 0.26, "onset_of_direct_absorption_at_10_per_μm_eV": 2.42, "direct_absorption_at_589_nm_per_μm": 1.8, "efficiency_of_an_ideal_solar_cell_0.5_μm_thick_by_direct_absorption_percent": 21.5}, "structure": {"cell": {"a": 6.696, "b": 6.748, "c": 7.034, "alpha": 91.23, "beta": 91.91, "gamma": 113.72}, "sites": [["Ag", "2i", 0.4236, 0.7105, 0.1015], ["Cu", "1a", 0, 0, 0], ["Cu", "2i", 0.005, 0.7558, 0.5071], ["Cl", "2i", 0.204, 0.3365, 0.8923], ["Cl", "2i", 0.2211, 0.0862, 0.3942], ["Cl", "2i", 0.2294, 0.5886, 0.4189], ["Cl", "2i", 0.2351, 0.8755, 0.8627]], "relaxed_in": "r²SCAN", "starting_structure": "a calculated one from the Alexandria database"}, "ground_state": {"method": "r²SCAN", "program": "dft", "energy_above_hull_meV_per_atom": 27, "magnetic_order": "antiferromagnetic"}, "notes_on_the_results": {"notes": ["Every transition is moved up by 1.43 eV, which makes the least direct gap 1.76 eV, as in HSE06. The band gap in HSE06 is 1.68 eV, and without phonons nothing is absorbed between the two.", "The transition across r²SCAN's least direct gap is forbidden or nearly so: its Kane energy 2|p|²/m is under 0.01 eV. No transition at that point up to 3.0 eV higher has a mean Kane energy of 1 eV.", "Some polarisation reaches 1 per μm at 1.77 eV, and at 2.24 eV all of them do, a spread of 0.47 eV. The first polarisation lies at 29° from a and the last at 46° from c, 77° apart. In between, the strongest absorption falls back to 0.84 per μm, at 1.85 eV.", "Up to 9 eV, the mean ε₂, smoothed by 0.1 eV, has peaks of 3.3 at 2.6 eV, 1.6 at 4.4 eV and 1.5 at 6.5 eV.", "Light of 589 nm lies above the direct gap, so the index there is the real part of a complex one, which we haven't tested and which can change fast with the wavelength. The mean index doesn't rise from 656 nm to 486, where it is 2.34 and 2.33, so it has no Abbe number.", "Sunlight (AM1.5G) offers 23.2 mA/cm² above the band gap of 1.68 eV, of which a film 500 nm thick on a mirror, with no reflection at its front, absorbs 17.0 by direct transitions. With only the radiative loss of a perfect absorber with that gap, a film's efficiency would be 21.5%. That is as uncertain as the absorption near the edge.", "The shift exceeds the gap that it corrects, so the strength of the absorption near the edge is uncertain. Where that absorption is strong, the index is uncertain too, even at long wavelengths. In a magnet one shift for all transitions is crude, and those within an ion's own shell, which colour many such crystals, are missing.", "The remaining notes are on the crystal's structure and ground state.", "The crystal's relaxation began in space group C2/m with 13 atoms in the primitive cell, and didn't keep that symmetry.", "Without a U, the gap in r²SCAN of a compound with moments on an open d shell can be several times too narrow."]}, "run_times": {"this_property": ["HSE06 single point with band energies (26 atoms, 18 k-points, bands at 7 k-points, spin-polarised): 81 s on 32 vCPUs (Intel Xeon).", "r²SCAN single point with independent-particle optics (26 atoms, 192 k-points, 260 bands, k·p interpolation between the k-points, spin-polarised): 11 min on 16 vCPUs (Intel Xeon).", "r²SCAN single point with independent-particle optics (26 atoms, 192 k-points, 1 k-point for the optics, 32 empty bands, spin-polarised): 6.2 min on 16 vCPUs (Intel Xeon).", "Together these used 5.2 vCPU-hours."]}}